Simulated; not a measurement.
{"formula": "BaGa2As2", "space_group": "P2_1/c", "property": "point defect", "of": {"defect": "Ba vacancy"}, "method": {"name": "r²SCAN+rVV10 supercell at one k-point, searched from several starting structures in PBEsol, corrected for its size, and set against HSE06's band edges", "program": "VASP 6.6.1, with our DFT code for the band edges and the permittivity, and pydefect 0.10.1 for the correction", "known_error": "This sort of defect wasn't checked systematically, but donors' levels deeper than 0.1 eV were 0.4 eV from measured ones on average, and anion vacancies' 0.6 eV; formation energies were 0.5 eV off for Schottky and Frenkel pairs, nearly all in halides, and a like calculation of neutral oxygen vacancies was 0.8 eV off."}, "notes": ["Charges from +2 to −2 were calculated, in a supercell of 60 atoms whose images lie 9.9 Å apart. There, at one mean-value k-point, away from Γ, VASP relaxed eight defect structures with PBEsol, and then, with r²SCAN+rVV10, the best at each charge that the defect held. A relaxation stops, often at its first step in the second functional, once it is predicted to gain under 4 meV more in the first or 8 meV in the second, and that gain is counted. One that runs out of steps may have up to 50 meV left. The size correction (after Kumagai and Oba) uses a static permittivity of 18 to 21 by axis.", "Two or more of the vacancy's holes can bond the anions around it in many ways, and the search began from few of those. In our tests on cations' vacancies a wider one lowered some states by over 1 eV, and changed the stable charges of 25 of 38, mostly by adding a positive one low in the gap. So at the charges that hold that many holes the energy may be too high, and a stable charge or a level may be missing or wrong. Whether a charge more positive than −1 is stable isn't known, since that turns on an energy that this method can't give.", "The remaining notes are on the crystal's structure and ground state.", "The gap in r²SCAN+rVV10 is typically 20 to 30% too narrow, by our tests."], "caution": "Some of these results are doubtful; see the notes after them.", "structure": {"cell": {"a": 7.475, "b": 9.888, "c": 7.627, "beta": 115.39}, "sites": [["Ba", "4e", 0.0867, 0.1009, 0.2808], ["Ga", "4e", 0.4378, 0.0137, 0.7593], ["Ga", "4e", 0.4446, 0.7101, 0.8691], ["As", "4e", 0.2351, 0.6805, 0.0488], ["As", "4e", 0.2881, 0.1106, 0.9695]], "relaxed_in": "r²SCAN+rVV10", "starting_structure": "a measured one from the Crystallography Open Database"}, "values": {"host_band_gap_eV": 1.73, "stable_charges": [-1, -2], "further_charges_may_be_stable": true, "transition_levels": [{"charges": "-1/-2", "above_valence_band_eV": null, "below_conduction_band_eV": null}], "formation_energy_with_fermi_level_at_valence_band_top_eV": {"-1": null, "-2": 2.87}, "formation_energy_with_fermi_level_in_mid_gap_eV": 1.13, "growth_for_these_energies": {"favours_the_defect": "most", "chemical_potentials_from_elements_at_0_K_eV": {"Ba": -2.31}, "in_equilibrium_with": ["solid GaAs from the Materials Project"]}, "opposite_growth": {"chemical_potentials_from_elements_at_0_K_eV": {"Ba": -1.97}, "in_equilibrium_with": ["solid BaGa₄ from the Materials Project", "solid Ba₇Ga₄As₉ from the Materials Project"], "adds_to_formation_energy_eV": 0.33}}, "ground_state": {"method": "r²SCAN+rVV10", "program": "our DFT code", "energy_above_hull_meV_per_atom": 0, "magnetic_order": "none"}, "notes_on_the_results": {"notes": ["Aligned by the mean electrostatic potential, HSE06's valence-band top lies 0.13 eV below r²SCAN+rVV10's, and its conduction-band bottom 0.15 eV above r²SCAN+rVV10's, whose gap is 1.45 eV with the supercell's settings. Unless it is said below, a deep level stays put while those edges move, so its depth changes by that edge's shift.", "The level (−1/−2) isn't settled: at a charge of −1, its hole might trap itself in so polar a crystal, and no distortion that would trap it was calculated. It isn't known whether the defect can turn positive.", "At a charge of −2, its 6 nearest As (at first 3.26 to 3.40 Å away) move by under 0.05 Å on average, and its 5 nearest Ga (at first 3.54 to 3.97 Å away) move by under 0.05 Å on average.", "These further numbers aren't settled. With a calculated band mass of 0.51 free-electron masses, a hydrogen-like model would bind the hole at a charge of −1 by roughly 0.073 eV.", "These numbers aren't settled, and are only for information. With the Fermi level at the valence-band top, the formation energy came out at 2.77 eV or less at a charge of 0 and 2.79 eV or less at −1. A bound isn't a run's energy, but that of the next charge with a weakly bound carrier added.", "With the Fermi level less than 0.30 eV below the conduction-band bottom its energy is below zero, so it would form until it had pushed the Fermi level back.", "The remaining notes are on the crystal's structure and ground state.", "Learned potentials relaxed some other structures of this formula and put them higher, and DFT didn't calculate them, so one may still be lower."]}, "run_times": {"this_property": ["Our DFT code, r²SCAN single point, 2 runs (20 atoms): 14 s (3×3×3 k-mesh) and 37 s (90 k-points) on 4 vCPUs.", "Our DFT code, r²SCAN single point with band energies, 4 runs (20 atoms): from 20 s (3×3×3 k-mesh, bands at 26 k-points) to 63 s (3×3×3 k-mesh, bands at 44 k-points) on 4 vCPUs, summing to 2.4 min.", "Our DFT code, r²SCAN single point with band energies, 2 runs (20 atoms, 3×3×3 k-mesh): 9 s (bands at 17 k-points) and 13 s (bands at 44 k-points) on 16 vCPUs (AMD EPYC).", "Our DFT code, HSE06 single point with band energies (20 atoms, 3×3×3 k-mesh, bands at 4 k-points): 3.0 min on 32 vCPUs (AMD EPYC).", "Our DFT code, r²SCAN DFPT Γ-point phonons, permittivity and Born charges with their ground state (20 atoms, 45 k-points, 144-point k-mesh for the density and further k-points of its own for the field's response): 14 s on one H100 GPU.", "pydefect, finite-size charge corrections, 7 runs: 2 to 3 s each on 4 vCPUs (AMD EPYC), summing to 17 s.", "Its runs, timed or not, include those on the perfect crystal, and any on an element, but not those behind its hull of competing phases."]}}